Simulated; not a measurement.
{"formula": "Sm2Mn3Sb4S12", "space_group": "P-1", "property": "relaxed structure and ground state", "method": {"name": "HSEsol", "program": "our DFT code", "in_general": "The crystal is relaxed with density functional theory in our DFT code, a plane-wave PAW code, using HSEsol, a hybrid of PBEsol with a quarter of exact exchange at short range, with spin. DFT starts from a learned potential's guess (PET-MAD or PET-OMat) where that lies near the starting structure, and from the starting structure too where the guess goes far. A few collinear magnetic orders are tried wherever a moment survives, and the relaxation keeps the starting symmetry unless such an order lowers it. All this is at 0 K, for perfectly ordered crystals, without zero-point energy, spin–orbit coupling, a Hubbard U or long-range dispersion forces. Here r²SCAN relaxes each crystal first and searches its magnetic orders. HSEsol then relaxes it again on a coarser k-mesh, and its energy is corrected to the usual mesh by the change that r²SCAN shows between the two. In HSE06, where we tested it, that leaves an error of about 2 meV per atom in an insulator, and up to 20 in a metal. Where both functionals give a crystal no moments and a gap of over 0.15 eV, and r²SCAN shows that the coarser mesh displaces its structure, that is corrected in the same way.", "caveats": ["Sm's empty 4f level may really lie below the conduction band, and narrow the gap.", "Holding 4f in the core can leave false steps in formation energy against La and Lu, which keep it in the valence. We haven't measured them in HSEsol. A frozen 4f shell overstates the lanthanides' contraction. In our r²SCAN tests against measured cells, insulators' volumes were typically 2% too large with Pr or Nd and 1 to 2% too small with Dy to Tm, against 0.5% too large with Y, La or Lu.", "HSEsol keeps HSE06's screening length, which HSE06's authors chose partly by its agreement with 13 solids' measured band gaps, and this crystal may have been among them.", "Our PAW files hold the 4f electrons of Sm in the core, as those of a trivalent ion, so its 4f moments and levels are left out unless a method treats that shell by name."]}, "notes": ["Sm is calculated as trivalent, with its 4f electrons held in the core, so their moment and levels are left out. Its PAW file is pslibrary's, regenerated by Quantum ESPRESSO 7.5's atomic code with an added f projector that was set by agreement with VASP."], "values": {"volume_Å3_per_atom": 21.32, "density_g_per_cm3": 4.96, "formation_energy_eV_per_atom": -1.046, "band_gap_eV": 1.56, "least_direct_gap_eV": 1.87, "magnetic_order_without_4f_moments": "antiferromagnetic", "net_spin_moment_without_4f_moments_μB_per_formula_unit": 0.0, "largest_atomic_spin_moment_without_4f_moments_μB": 4.31}, "structure": {"cell": {"a": 3.834, "b": 10.075, "c": 11.993, "alpha": 93.38, "beta": 98.71, "gamma": 100.94}, "sites": [["Sm", "2i", 0.1099, 0.3457, 0.8621], ["Mn", "1a", 0, 0, 0], ["Mn", "2i", 0.2092, 0.9894, 0.381], ["Sb", "2i", 0.2791, 0.7339, 0.8185], ["Sb", "2i", 0.4849, 0.3367, 0.5503], ["S", "2i", 0.0793, 0.4723, 0.6525], ["S", "2i", 0.1369, 0.0866, 0.1963], ["S", "2i", 0.192, 0.8579, 0.5459], ["S", "2i", 0.2686, 0.4425, 0.1015], ["S", "2i", 0.418, 0.8167, 0.0239], ["S", "2i", 0.468, 0.197, 0.7112]], "relaxed_in": "HSEsol", "starting_structure": "a measured one from the Crystallography Open Database", "before_relaxation": {"space_group": "C2/m", "cell": {"a": 19.878, "b": 3.903, "c": 14.875, "beta": 126.63}, "sites": [["Sm", "4i", 0.24, 0, 0.1333], ["Mn", "2a", 0, 0, 0], ["Mn", "4i", 0.1987, 0, 0.3779], ["Sb", "4i", 0.1056, 0, 0.551], ["Sb", "4i", 0.4627, 0, 0.1893], ["S", "4i", 0.0561, 0, 0.1966], ["S", "4i", 0.1702, 0, 0.8946], ["S", "4i", 0.2549, 0, 0.7081], ["S", "4i", 0.348, 0, 0.5503], ["S", "4i", 0.3959, 0, 0.9754], ["S", "4i", 0.4107, 0, 0.346]]}}, "measured": ["Measured at an unlisted temperature, in space group C2/m: a = 19.878 Å, b = 3.903 Å, c = 14.875 Å and β = 126.63° (Zhao et al., Inorganic Chemistry, 2010; COD 4316011). The relaxed volume is 3.3% smaller. The relaxed crystal is less symmetric than the measured one: its cell's shape differs by strains of up to 0.9%, and its atoms are displaced by up to 0.17 Å."], "notes_on_the_results": {"notes": ["Relaxed Sm₂Mn₃Sb₄S₁₂: space group P-1, 21 atoms in the primitive cell, 21.32 Å³ per atom, 4.96 g/cm³", "The crystal began in space group C2/m with 21 atoms in the primitive cell, and lost some of that symmetry.", "Neighbours: Sm has 8 S at 2.84 to 2.94 Å. Mn1 and Mn2 have 6 S at 2.41 to 2.92 Å [MnS₆ octahedron, uneven bonds, angles 84 to 98°]. Sb1 has 6 S at 2.50 to 3.11 Å [1 more S at 3.56 Å]. Sb2 has 5 S at 2.46 to 2.97 Å. S1 has 3 Sb (1 at 2.52, 1 at 2.64 and 1 at 3.11 Å) and 1 Sm at 2.88 Å. S2 has 2 Mn at 2.41 and 2.47 Å and 2 Sb at 2.63 Å. S3 has 3 Mn (1 at 2.45, 1 at 2.51 and 1 at 2.58 Å) and 2 Sb at 2.79 and 2.97 Å. S4 has 2 Sb at 2.81 and 2.82 Å and 3 Sm (1 at 2.84, 1 at 2.85 and 1 at 2.91 Å). S5 and S6 have 1 Sb at 2.46 to 2.50 Å, 2 Mn at 2.67 to 2.92 Å and 2 Sm at 2.91 to 2.94 Å. The shortest Mn–Mn distance is 3.31 Å, Sb–Sb 3.56 Å, Mn–Sb 3.77 Å, Sm–Sm 3.83 Å, Sm–Sb 3.92 Å and Sm–Mn 3.92 Å.", "Formation energy: −1.046 eV per atom, from rhombohedral Sm (space group R-3m), antiferromagnetic δ-Mn (space group Im-3m, not its usual form), rhombohedral Sb (space group R-3m) and orthorhombic S₈ (space group Fddd).", "Holding 4f in the core can leave false steps in formation energy against La and Lu, which keep it in the valence. We haven't measured them in HSEsol. A frozen 4f shell overstates the lanthanides' contraction. In our r²SCAN tests against measured cells, insulators' volumes were typically 2% too large with Pr or Nd and 1 to 2% too small with Dy to Tm, against 0.5% too large with Y, La or Lu. Sm's empty 4f level may really lie below the conduction band, and narrow the gap.", "Magnetism: antiferromagnetic, with no net moment. Spins are opposed in all of the Mn2–Mn2 pairs at 3.31 Å and in none at 3.49 Å. The spins form alternating (102) layers, 2.9 Å apart. The moments within atomic spheres, whose radii are about 0.4 of each atom's shortest bond and so grow with it, are Mn1 ±4.29, Mn2 ±4.31 μB. Sm's 4f moment is left out, since its 4f electrons are held in the core. r²SCAN searched the magnetic orders from 11 collinear starts, and its best with opposed spins was then relaxed in HSEsol, as were parallel spins. In HSEsol it lies 28 meV per Mn below them. In r²SCAN itself, the best order with opposed spins lies 37 meV per Mn below parallel spins.", "r²SCAN had relaxed the crystal to 22.11 Å³ per atom.", "Band gap (HSEsol): 1.56 eV, indirect. The least direct gap is 1.87 eV. That is in the zone of the magnetic cell, which is twice as large as the crystal's primitive cell and folds its bands. On this structure r²SCAN's gap is 1.12 eV, and its least direct gap is 1.38 eV."]}, "run_times": {"this_calculation": ["The learned potential PET-OMat, first guess at the structure, which DFT may not use (21 atoms): 16 s on 4 vCPUs (AMD EPYC).", "Our DFT code, r²SCAN single point, 2 runs (21 atoms, spin-polarised): 15 s (12 k-points) and 43 s (24 k-points) on 4 vCPUs (AMD EPYC).", "Our DFT code, r²SCAN single point, 19 runs (spin-polarised): from 7 s (21 atoms, 40 k-points, light settings) to 1.9 min (42 atoms, 48 k-points) on 16 vCPUs, summing to 7.8 min.", "Our DFT code, r²SCAN relaxation, 2 runs (spin-polarised): 26 s (21 atoms, 48 k-points, 7 steps) and 60 s (42 atoms, 12 k-points, 10 steps) on 16 vCPUs (Intel Xeon).", "Our DFT code, HSEsol single point, 3 runs (42 atoms, spin-polarised): from 8.0 min to 18 min (both of those: 6 k-points) on 32 vCPUs, summing to 39 min.", "Our DFT code, HSEsol single point, 2 runs (21 atoms, 12 k-points, spin-polarised): 3.3 to 4.9 min each on 16 vCPUs (AMD EPYC).", "Our DFT code, PBEsol+U single point, 3 runs (spin-polarised): from 16 s (21 atoms, 12 k-points) to 92 s (42 atoms, 4 k-points) on 4 vCPUs, summing to 2.2 min.", "Our DFT code, HSEsol relaxation (42 atoms, 6 k-points, spin-polarised, 9 steps): 1.7 h on 32 vCPUs (AMD EPYC).", "Our DFT code, HSEsol relaxation (21 atoms, 12 k-points, spin-polarised, 7 steps): 17 min on 16 vCPUs (Intel Xeon).", "Our DFT code, r²SCAN single point with band energies, 3 runs (42 atoms, 60 k-points, spin-polarised): from 72 s (bands at 30 k-points) to 2.0 min (bands at 83 k-points) on 16 vCPUs (Intel Xeon), summing to 4.8 min.", "Our DFT code, HSEsol single point with band energies (42 atoms, 8 k-points, bands at 4 k-points, spin-polarised): 23 min on 32 vCPUs (Intel Xeon).", "Together these used 97 vCPU-hours."]}}